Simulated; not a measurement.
{"step": "acac* + NH3* → Hacac* + NH2*", "abbreviations": {"Hacac": "acetylacetone (enol), C5H8O2", "acac": "acetylacetonate, C5H7O2"}, "face": "Co(0001)", "about": "Part of a network of reactions for the thermal atomic layer deposition of Co on itself. The slab was cut from the crystal at rev-vdW-DF2's lattice (a = 2.478, c = 4.003 Å), and is 6.0 Å thick, with its lowest 50% of atoms held. It's a magnet in rev-vdW-DF2, with up to 1.7 μB on an atom, and the learned potentials that proposed its structures take no spin. In rev-vdW-DF2's tests of this slab with Cl, CO and an adatom, a finer k-mesh than the energies' moved an energy of adsorption by up to 0.02 eV (1.2%), a wider cell (where the site was the same) by 0.01 eV (0.7%), and more held layers by 0.02 eV (0.9%), where the percentages are of those energies' mean size. r²SCAN+rVV10 makes the clean slab a stronger magnet than rev-vdW-DF2 does (1.80 μB an atom against 1.67), and can stand apart on it: counted from CH₄ and H₂, it puts a C atom 0.67 eV higher, against at most 0.13 on the pure metals without spin.", "method": "Plane-wave PAW DFT in our DFT code. rev-vdW-DF2 made the structures and vibrations, from starts that learned potentials proposed, and r²SCAN+rVV10, optB88-vdW and RPBE are single points on those structures. optB88-vdW is close kin to rev-vdW-DF2, so their agreement shows little, and RPBE has no dispersion, so it binds large fragments too weakly. A star marks what is adsorbed. Each fragment is alone in its cell on a clean face, where a film that grows is crowded and rough. Energies are electronic, with no zero-point energy unless they say so. The slab is Co64, with its lowest 32 atoms held, in a cell of 0.85 nm² by 22.5 Å, with a dipole correction. Its k-mesh is 2×2 shifted for structures and 3×3 shifted for energies, which are extrapolated from a Gaussian smearing of 0.2 eV. Each energy had a search for lower electronic states. rev-vdW-DF2's also tested for a magnet, and the other methods have spin only where it found one. Wavenumbers are with the slab held still, so by the reduced mass the stretch of a bond to one of its atoms is too low, by up to about half where that atom is much the lighter. Reactants and products are each at their lowest found, and apart, from runs that aren't among those timed here. Atoms count as bonded within 1.22 times the sum of their covalent radii plus 0.1 Å, and hollows of different stacking aren't told apart.", "search": "The learned potential PET-MAD began 18 scans and 40 guesses with the bonds half made, and refined the lowest, which it also tried at 24 other places. Another learned potential climbed from 32 copies of the lowest tops. DFT tried 4 of the lowest paths, and a lower one may exist. Moves between sites and conformers are taken to be faster than the step. One calculator jumped between all these structures, which is the likely cause of any warning on its trajectory's energy.", "known_errors": ["Against 15 barriers of small molecules on Ru, Rh, Ir and NiAl, derived from measurements (three are those of functionals that match molecular beams, one of them RPBE), the mean absolute error was 0.41 eV (46% of the mean size) in rev-vdW-DF2, 0.50 (55%) in r²SCAN+rVV10, 0.35 (39%) in optB88-vdW and 0.16 (18%) in RPBE. On average rev-vdW-DF2 put the 7 from the gas 0.56 eV (77%) too low, the 5 splittings on the surface 0.29 eV (31%) too low and the 3 recombinations 0.28 eV (22%) too high. In rev-vdW-DF2, 29 differences between them of over 0.2 eV (0.87 on average) were 58% off, and 86% had the right sign. So rev-vdW-DF2 missed our pass mark (0.2 eV and 25%, with differences under 50% off and 85% right in sign). RPBE met it. Trends between faces are barely tested. No measured case had a halogen, a precursor or a large ligand, or was on Mo or a silicide.", "A random 162 steps were searched again on PET-MAD alone, about three times as hard and from another seed. In rev-vdW-DF2 its top was over 0.1 eV lower (about 14% of a typical barrier) in 24, and that much higher in 11. Only 10 of the lower ones were converged saddles that lead to the products, and those were at most 0.5 eV lower.", "As a test of the program alone, VASP made r²SCAN+rVV10 single points on the same structures for 1099 steps of smaller fragments without spin. Its barriers differed from our DFT code's by a mean 0.004 eV (0.6% of their mean size), and by at most 0.03."], "outcome": "The top is a saddle that was converged on DFT's forces, with a negative curvature along its mode. DFT relaxations from its two sides gave the structures before and after it. Those could stop at 0.05 eV/Å, so either may be a shelf and no true minimum.", "top_above_the_reactants_eV": {"rev-vdW-DF2": 1.02, "r²SCAN+rVV10": 1.3, "optB88-vdW": 1.07, "RPBE": 1.25, "range": "0.28 eV, 24% of their mean size (0.28 eV without RPBE)"}, "reaction_energy_eV": {"rev-vdW-DF2": 0.62, "r²SCAN+rVV10": 0.78, "optB88-vdW": 0.64, "RPBE": 0.73, "range": "0.16 eV, 23% of their mean size (0.16 eV without RPBE)", "signs": "agree"}, "rates": {"about": "By transition-state theory, at kT/h over the highest in free energy of the top and the two sides, with no tunnelling, diffusion or count of equivalent paths. Where two fragments meet, a constant is per site, and is to be multiplied by both coverages. The adsorbate's atoms vibrate harmonically on a rigid slab, with imaginary modes and those under 50 cm⁻¹ raised to that, which understates the entropy of what is loosely bound.", "°C": [200, 300, 400], "forward": {"rev-vdW-DF2_zero_point_change_to_the_top_eV": -0.16, "rev-vdW-DF2_prefactor_over_the_top_at_300_°C_per_s": "1.9e+12", "log10_rate_constant_per_s": {"rev-vdW-DF2": [3.1, 4.7, 5.9], "r²SCAN+rVV10": [0.2, 2.3, 3.8], "optB88-vdW": [2.6, 4.3, 5.5], "RPBE": [0.6, 2.7, 4.1], "range": [2.9, 2.4, 2.1], "range_without_RPBE": [2.9, 2.4, 2.1]}}, "backward": {"rev-vdW-DF2_zero_point_change_to_the_top_eV": -0.13, "rev-vdW-DF2_prefactor_over_the_top_at_300_°C_per_s": "5.9e+12", "log10_rate_constant_per_s": {"rev-vdW-DF2": [9.8, 10.3, 10.7], "r²SCAN+rVV10": [8.6, 9.4, 9.9], "optB88-vdW": [9.5, 10.1, 10.5], "RPBE": [8.5, 9.2, 9.8], "range": [1.3, 1.1, 0.9], "range_without_RPBE": [1.2, 0.9, 0.8]}}}, "in_rev-vdW-DF2": {"apart": {"acac*": "C to 1 Co (×2); O to 2 Co (×2); C to 2 Co", "NH3*": "N to 1 Co", "Hacac*": "C to 1 Co (×2); O to 2 Co; C to 2 Co", "NH2*": "N to 2 Co"}, "along_the_path": {"before": {"eV_against_the_top_on_the_structures_mesh": -0.51, "parting_N15–H16_Å": 1.03, "forming_O6–H16_Å": 1.89, "bonded": "C to 1 Co (×2); O to 2 Co (×2); C to 2 Co; N to 1 Co"}, "top": {"eV_against_the_top_on_the_structures_mesh": 0.0, "parting_N15–H16_Å": 1.43, "forming_O6–H16_Å": 1.13, "bonded": "C to 1 Co (×2); O to 1 Co; C to 2 Co; O to 2 Co; N to 1 Co"}, "after": {"eV_against_the_top_on_the_structures_mesh": -0.18, "parting_N15–H16_Å": 2.05, "forming_O6–H16_Å": 0.99, "bonded": "C to 1 Co (×2); C to 2 Co; O to 2 Co; N to 2 Co"}}, "at_the_top": {"bonds_to_the_slab_Å": {"C5–Co(s)": [2.03], "O6–Co(s)": [2.18], "C7–Co(s)": [2.1, 2.35], "C9–Co(s)": [2.04], "O14–Co(s)": [1.99, 2.12], "N15–Co(s)": [2.0]}, "own_bonds_Å": {"C1–C5": 1.51, "C5–O6": 1.4, "C5–C7": 1.47, "C7–C9": 1.46, "C9–C10": 1.51, "C9–O14": 1.36}, "bader_charge_e": -1.19, "bader_charges_e": {"C1": 0.03, "C5": 0.4, "O6": -1.09, "C7": -0.2, "C9": 0.47, "C10": 0.02, "O14": -1.06, "N15": -1.14}, "work_function_eV": {"clean": 5.21, "with_it": 4.03}, "d_band_centre_of_the_bonded_atoms_when_clean_eV": -1.39, "moment_of_the_cell_μB": {"clean": 106.89, "with_it": 105.26}, "largest_move_of_a_slab_atom_Å": 0.09, "wavenumbers_cm-1": "558i 85 92 106 137 145 169 186 219 231 251 269 293 344 392 405 434 480 522 542 560 636 667 748 819 907 916 957 981 995 1017 1065 1157 1189 1220 1296 1304 1342 1345 1410 1415 1422 1426 1497 1561 2695 2894 2910 2968 2984 3016 3072 3305 3401", "structure_Å": "C1 0.00 0.00 3.01; H2 0.36 0.18 4.04; H3 -0.97 0.50 2.89; H4 -0.16 -1.08 2.87; C5 1.02 0.51 2.02; O6 1.27 1.88 2.10; C7 2.22 -0.31 1.77; H8 2.07 -1.41 1.97; C9 3.59 0.15 1.95; C10 3.99 1.21 2.95; H11 4.96 1.65 2.66; H12 3.24 2.00 3.05; H13 4.12 0.72 3.93; O14 4.60 -0.72 1.67; N15 -0.91 3.18 1.90; H16 0.28 2.43 2.16; H17 -0.69 4.13 2.22; H18 -1.74 2.88 2.42; Co(s) 0.60 0.29 0.04; Co(s) 1.83 2.47 0.08; Co(s) 1.86 -1.83 0.02; Co(s) 3.10 0.35 -0.02; Co(s) 4.38 -1.87 0.06; Co(s) 5.59 0.26 0.07; Co(s) -0.69 2.50 0.03"}}, "run_times": ["a search for a fragment's poses with the learned potential PET-MAD (78 atoms): 1,031 s on 16 vCPUs (Intel Xeon).", "a search for a step's saddles with the learned potential PET-MAD (82 atoms): 1,068 s on 16 vCPUs (AMD EPYC).", "rev-vdW-DF2 search for a saddle and its ends in our DFT code, with the learned potential PET-MAD choosing the steps, 2 runs (82 atoms): 501 to 1,183 s each on 16 vCPUs (AMD EPYC).", "rev-vdW-DF2 relaxation of a slab in our DFT code (64 atoms): 82 s on 16 vCPUs (Intel Xeon).", "rev-vdW-DF2 single point on a slab in our DFT code, with a search for lower electronic states, 3 runs (64 to 82 atoms): 138 to 294 s each on 16 vCPUs (Intel Xeon).", "r²SCAN+rVV10 single point on a slab in our DFT code, with a search for lower electronic states, 2 runs (64 to 82 atoms): 241 to 485 s each on 16 vCPUs (AMD EPYC).", "optB88-vdW single point on a slab in our DFT code, with a search for lower electronic states, 2 runs (64 to 82 atoms): 186 to 277 s each on 16 vCPUs (AMD EPYC, Intel Xeon).", "RPBE single point on a slab in our DFT code, with a search for lower electronic states, 2 runs (64 to 82 atoms): 124 to 413 s each on 16 vCPUs (AMD EPYC, Intel Xeon).", "searches for saddles and their ends with a learned potential, and not DFT (82 atoms): 20 s on one shared H100.", "rev-vdW-DF2 force constants of an adsorbate by finite differences in our DFT code, 3 runs (82 atoms): 646 to 1,454 s each on 16 vCPUs (AMD EPYC, Intel Xeon)."]}